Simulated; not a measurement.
{"material": "amorphous Zn₀.₆Y₀.₄O₁.₂ on AlGaAs₂", "family": "amorphous insulators on silicon, germanium and other cubic channels", "design": {"channel": "AlGaAs2", "host": "Zn", "guest": "Y", "share": 0.4, "nitrogen": 0}, "what": "one cell of amorphous Zn₀.₆Y₀.₄O₁.₂", "formula": "Y22Zn33O66", "method": "Quenched from the melt with the learned potential PET-MAD, which also gave the vibrations, and relaxed with its cell in r²SCAN (our DFT code). The gap with vibrations is from one snapshot, so its difference from the gap at rest is noisy. A gap is at Γ. It passes over one filled level for every 20 anions, and up to as many empty ones that are spread over fewer than ten atoms. The optical permittivity is from r²SCAN in VASP.", "check_against_measurements": {"summary": "This method failed its check, against internal photoemission from one group on 12 channels and photoemission from seven groups on silicon. Between channels, a change in the insulator's conduction edge over the channel's valence edge was 0.68 eV off (root mean square), where 0.5 was allowed and predicting no change gives 0.70. A change of insulator was 0.69 eV off for electrons, against 0.64, and 0.87 for holes, against 0.92. Without silica, both were about twice as far off as predicting no change. Against internal photoemission, the conduction edges of insulators other than silica lay 0.5 eV too low on silicon, on average, and 0.5 eV too high on germanium. Barriers for holes were 0.7 eV too high on average, and Al₂O₃'s and HfO₂'s on silicon 0.9 to 2.3 eV too high. Nine of the alloy channels weren't compared, SiGe among them. The channel's gap, which the barrier for electrons subtracts, is unchecked, as are the density, the permittivity and the bonds.", "properties": {}}, "caveats": ["By our own rule, a cell is partly crystallised if its cations' strongest Bragg peak is over half a perfect crystal's. Glassy ones have 0.15 to 0.4 of it, and some lie between.", "The hybrid's gaps of these glasses can miss those of real films by about 2 eV either way. Silica's is 9.9 eV against a measured 8.9 (Afanas'ev and Stesmans, 2000)."], "quench_ps": 14.4, "partly_crystallised": false, "density_g_cm3": 5.318, "optical_permittivity_zz": 3.965, "gap_ev": {"r2scan": 2.422, "hse06": 3.569, "dielectric_dependent_pbe0": 4.321, "dielectric_dependent_pbe0_with_vibrations": 4.052}, "cations": {"Y": {"anions_around": 6.455, "median_bond_angstrom": 2.305}, "Zn": {"anions_around": 4.03, "median_bond_angstrom": 1.982}}, "largest_force_left_ev_angstrom": 0.038, "structure_from_learned_potential": {"lattice_angstrom": [[11.754, 0.0, 0.0], [0.0, 11.754, 0.0], [0.0, 0.0, 11.754]], "sites_fractional": [["O", 0.2006, 0.8732, 0.9008], ["O", 0.9874, 0.5067, 0.9346], ["O", 0.4434, 0.9339, 0.8222], ["O", 0.0175, 0.2615, 0.4474], ["O", 0.979, 0.784, 0.5304], ["O", 0.9143, 0.2491, 0.8801], ["O", 0.191, 0.1522, 0.8538], ["Zn", 0.9662, 0.1931, 0.027], ["Zn", 0.3787, 0.9709, 0.6714], ["Zn", 0.9915, 0.1009, 0.6496], ["O", 0.2821, 0.3186, 0.522], ["O", 0.4508, 0.9985, 0.0742], ["O", 0.5594, 0.1821, 0.4973], ["O", 0.1063, 0.5133, 0.5661], ["Y", 0.8516, 0.4925, 0.3195], ["O", 0.5834, 0.5272, 0.5543], ["Zn", 0.6629, 0.2963, 0.1029], ["Y", 0.6463, 0.2739, 0.3541], ["Zn", 0.6072, 0.9082, 0.7805], ["Zn", 0.5873, 0.927, 0.131], ["O", 0.1361, 0.8325, 0.1973], ["Zn", 0.8631, 0.2163, 0.4652], ["Zn", 0.0909, 0.7527, 0.9185], ["Y", 0.5256, 0.5716, 0.3843], ["Zn", 0.7365, 0.1969, 0.7254], ["Zn", 0.8434, 0.7333, 0.7921], ["Y", 0.6832, 0.029, 0.5344], ["Zn", 0.0714, 0.2714, 0.8297], ["O", 0.6294, 0.7553, 0.1143], ["Y", 0.3723, 0.4103, 0.2194], ["Y", 0.8348, 0.4104, 0.8677], ["Y", 0.7586, 0.4742, 0.5998], ["Zn", 0.4609, 0.1093, 0.2093], ["O", 0.685, 0.0444, 0.7364], ["Zn", 0.4407, 0.8742, 0.3442], ["Zn", 0.4526, 0.3172, 0.5215], ["Y", 0.9978, 0.9609, 0.1342], ["O", 0.7792, 0.3607, 0.4513], ["O", 0.4856, 0.5462, 0.8401], ["O", 0.2773, 0.8396, 0.6588], ["Zn", 0.2618, 0.4849, 0.5125], ["O", 0.325, 0.5368, 0.3659], ["Y", 0.0512, 0.4616, 0.1151], ["O", 0.0974, 0.0752, 0.3168], ["O", 0.3244, 0.5984, 0.6348], ["Y", 0.32, 0.5367, 0.963], ["Zn", 0.7623, 0.0772, 0.2182], ["O", 0.4957, 0.5497, 0.1806], ["O", 0.9667, 0.0309, 0.9697], ["Zn", 0.0233, 0.3678, 0.577], ["Y", 0.6762, 0.5583, 0.1158], ["O", 0.8694, 0.579, 0.4845], ["Y", 0.7287, 0.8112, 0.3001], ["Y", 0.0896, 0.8511, 0.6651], ["O", 0.8374, 0.1398, 0.6071], ["O", 0.7581, 0.9382, 0.1276], ["O", 0.2018, 0.3923, 0.8305], ["O", 0.3651, 0.0323, 0.3339], ["Zn", 0.8613, 0.9885, 0.8502], ["O", 0.4927, 0.3774, 0.3665], ["O", 0.967, 0.7782, 0.0336], ["Y", 0.2916, 0.2533, 0.7185], ["Zn", 0.3168, 0.7292, 0.5339], ["O", 0.193, 0.0461, 0.0823], ["O", 0.9679, 0.3712, 0.2428], ["O", 0.3689, 0.7875, 0.2208], ["Zn", 0.4631, 0.5208, 0.6655], ["Zn", 0.4705, 0.7026, 0.1237], ["Y", 0.2268, 0.6681, 0.2755], ["Zn", 0.7512, 0.8139, 0.0135], ["O", 0.3189, 0.105, 0.6006], ["O", 0.7633, 0.1135, 0.3792], ["O", 0.3775, 0.7215, 0.9914], ["O", 0.0442, 0.6033, 0.2964], ["Zn", 0.976, 0.7178, 0.1987], ["O", 0.7428, 0.6273, 0.9315], ["O", 0.9255, 0.4334, 0.702], ["Y", 0.0901, 0.5331, 0.761], ["O", 0.6152, 0.1707, 0.1858], ["Zn", 0.8993, 0.6337, 0.9873], ["O", 0.8708, 0.5796, 0.1434], ["O", 0.6958, 0.349, 0.7498], ["Zn", 0.5669, 0.7908, 0.5651], ["O", 0.7588, 0.861, 0.8583], ["O", 0.2059, 0.6409, 0.86], ["O", 0.707, 0.4016, 0.223], ["Zn", 0.1145, 0.015, 0.8881], ["O", 0.0986, 0.294, 0.0497], ["Zn", 0.4488, 0.0572, 0.9207], ["O", 0.0958, 0.2336, 0.6583], ["O", 0.3974, 0.3786, 0.0217], ["Y", 0.2668, 0.2302, 0.0086], ["O", 0.3332, 0.2233, 0.1941], ["Zn", 0.2355, 0.0931, 0.2345], ["O", 0.6933, 0.6276, 0.3075], ["O", 0.003, 0.7164, 0.7768], ["O", 0.7171, 0.8376, 0.4953], ["O", 0.9115, 0.133, 0.1713], ["O", 0.5883, 0.9335, 0.2985], ["O", 0.6766, 0.3948, 0.9836], ["O", 0.4494, 0.3542, 0.6878], ["O", 0.4611, 0.7419, 0.4475], ["Y", 0.3605, 0.7529, 0.8029], ["Y", 0.2858, 0.8813, 0.0748], ["Zn", 0.8241, 0.7253, 0.5501], ["Y", 0.1719, 0.1603, 0.4856], ["O", 0.757, 0.6438, 0.6901], ["Y", 0.5282, 0.3579, 0.8617], ["O", 0.9965, 0.9788, 0.7577], ["O", 0.5103, 0.9533, 0.5648], ["Zn", 0.0345, 0.6295, 0.4695], ["O", 0.231, 0.5252, 0.1323], ["O", 0.187, 0.7557, 0.4369], ["Zn", 0.6271, 0.6386, 0.8059], ["Zn", 0.0003, 0.2197, 0.2805], ["Y", 0.0652, 0.8902, 0.3924], ["O", 0.9149, 0.8509, 0.2824], ["O", 0.0871, 0.0015, 0.542], ["Zn", 0.4329, 0.0782, 0.4782], ["O", 0.4203, 0.203, 0.8727], ["O", 0.545, 0.7596, 0.7273]]}, "structure_after_r2scan": {"lattice_angstrom": [[11.477, -0.143, 0.163], [-0.143, 11.771, -0.071], [0.163, -0.071, 11.953]], "sites_fractional": [["O", 0.2026, 0.8763, 0.9057], ["O", 0.9929, 0.5062, 0.9278], ["O", 0.4481, 0.9377, 0.8255], ["O", 0.0274, 0.2626, 0.4441], ["O", 0.9773, 0.7815, 0.5264], ["O", 0.8983, 0.2472, 0.8718], ["O", 0.1829, 0.153, 0.8536], ["Zn", 0.949, 0.1878, 0.0166], ["Zn", 0.3796, 0.976, 0.6804], ["Zn", 0.9955, 0.0988, 0.6505], ["O", 0.2913, 0.3173, 0.5229], ["O", 0.4548, 0.995, 0.0772], ["O", 0.5636, 0.191, 0.5033], ["O", 0.103, 0.5118, 0.5579], ["Y", 0.8554, 0.4968, 0.32], ["O", 0.5668, 0.4985, 0.5466], ["Zn", 0.6676, 0.2939, 0.1066], ["Y", 0.6468, 0.2744, 0.3529], ["Zn", 0.6142, 0.9045, 0.7895], ["Zn", 0.591, 0.9195, 0.1274], ["O", 0.1306, 0.825, 0.1913], ["Zn", 0.8675, 0.2204, 0.4652], ["Zn", 0.0866, 0.7564, 0.9101], ["Y", 0.5234, 0.568, 0.381], ["Zn", 0.7715, 0.2018, 0.7521], ["Zn", 0.8436, 0.7217, 0.7891], ["Y", 0.6907, 0.0423, 0.5467], ["Zn", 0.0687, 0.2781, 0.8371], ["O", 0.641, 0.7527, 0.1069], ["Y", 0.3699, 0.4085, 0.2147], ["Y", 0.8293, 0.4221, 0.8643], ["Y", 0.752, 0.4664, 0.6002], ["Zn", 0.4622, 0.1011, 0.2153], ["O", 0.7095, 0.0428, 0.7594], ["Zn", 0.4318, 0.8723, 0.346], ["Zn", 0.4664, 0.3329, 0.5276], ["Y", 0.9945, 0.967, 0.1337], ["O", 0.7829, 0.3616, 0.4476], ["O", 0.4814, 0.5473, 0.8411], ["O", 0.2797, 0.8384, 0.6635], ["Zn", 0.2611, 0.4787, 0.5069], ["O", 0.3229, 0.5355, 0.3624], ["Y", 0.0485, 0.457, 0.105], ["O", 0.091, 0.0724, 0.3138], ["O", 0.3133, 0.5952, 0.6349], ["Y", 0.3159, 0.5373, 0.9622], ["Zn", 0.7611, 0.0784, 0.2255], ["O", 0.4965, 0.5503, 0.1783], ["O", 0.9556, 0.026, 0.9674], ["Zn", 0.0229, 0.3629, 0.5788], ["Y", 0.6811, 0.5566, 0.1154], ["O", 0.8559, 0.5797, 0.4852], ["Y", 0.7246, 0.8164, 0.305], ["Y", 0.0893, 0.8529, 0.654], ["O", 0.8428, 0.1508, 0.6097], ["O", 0.7637, 0.9429, 0.133], ["O", 0.201, 0.3958, 0.8215], ["O", 0.3601, 0.0357, 0.3439], ["Zn", 0.8507, 0.9906, 0.8423], ["O", 0.4914, 0.3748, 0.3539], ["O", 0.955, 0.7833, 0.0287], ["Y", 0.2889, 0.2496, 0.7178], ["Zn", 0.3161, 0.7279, 0.5379], ["O", 0.1903, 0.0431, 0.0846], ["O", 0.9785, 0.3752, 0.2454], ["O", 0.3691, 0.7865, 0.2194], ["Zn", 0.4515, 0.5192, 0.6728], ["Zn", 0.4746, 0.7027, 0.1209], ["Y", 0.2241, 0.6656, 0.2782], ["Zn", 0.7772, 0.8236, 0.019], ["O", 0.3155, 0.1008, 0.6033], ["O", 0.765, 0.1126, 0.3845], ["O", 0.3784, 0.7224, 0.9932], ["O", 0.036, 0.615, 0.3074], ["Zn", 0.9768, 0.7205, 0.1968], ["O", 0.7505, 0.6031, 0.9194], ["O", 0.9242, 0.4359, 0.6991], ["Y", 0.1007, 0.5359, 0.7508], ["O", 0.6179, 0.1694, 0.1913], ["Zn", 0.9041, 0.631, 0.9848], ["O", 0.8815, 0.5776, 0.1396], ["O", 0.6941, 0.3477, 0.7527], ["Zn", 0.5638, 0.8018, 0.5679], ["O", 0.7584, 0.8455, 0.862], ["O", 0.2061, 0.6431, 0.8624], ["O", 0.7123, 0.4032, 0.2223], ["Zn", 0.1082, 0.0107, 0.8832], ["O", 0.0878, 0.2917, 0.0304], ["Zn", 0.4564, 0.0567, 0.9292], ["O", 0.0967, 0.2346, 0.6569], ["O", 0.3876, 0.3784, 0.0196], ["Y", 0.2638, 0.2219, 0.0081], ["O", 0.3351, 0.2191, 0.1898], ["Zn", 0.2341, 0.0928, 0.2344], ["O", 0.6948, 0.6307, 0.3042], ["O", 0.0074, 0.716, 0.7692], ["O", 0.7193, 0.849, 0.4968], ["O", 0.9112, 0.1405, 0.1687], ["O", 0.5811, 0.9347, 0.2917], ["O", 0.6736, 0.3901, 0.988], ["O", 0.4468, 0.3543, 0.6983], ["O", 0.4665, 0.7425, 0.4489], ["Y", 0.359, 0.7596, 0.8092], ["Y", 0.284, 0.8772, 0.0764], ["Zn", 0.814, 0.7268, 0.5482], ["Y", 0.1788, 0.159, 0.4822], ["O", 0.7494, 0.6397, 0.6852], ["Y", 0.5257, 0.3562, 0.8647], ["O", 0.9962, 0.9757, 0.7547], ["O", 0.5161, 0.9635, 0.5753], ["Zn", 0.0254, 0.6268, 0.4753], ["O", 0.226, 0.5264, 0.1333], ["O", 0.1995, 0.7703, 0.4335], ["Zn", 0.6243, 0.6394, 0.8056], ["Zn", 0.0033, 0.2224, 0.2798], ["Y", 0.0642, 0.8891, 0.3883], ["O", 0.9122, 0.8544, 0.2799], ["O", 0.0846, 0.0018, 0.5362], ["Zn", 0.4375, 0.0806, 0.484], ["O", 0.4187, 0.1975, 0.8776], ["O", 0.544, 0.7602, 0.726]]}, "run_times": ["r²SCAN and HSE06 on the channel's crystal in our DFT code (8 atoms): 41 s on 16 vCPUs (AMD EPYC).", "melt, quench and vibrations of the glass with PET-MAD, 6 runs (121 atoms): 2,053 to 3,051 s each on 4 vCPUs (AMD EPYC).", "r²SCAN relaxation of the glass in our DFT code, 6 runs (121 atoms): 161 to 612 s each on 16 vCPUs (AMD EPYC).", "levels of the glass in our DFT code, once with HSE06 and twice with dielectric-dependent PBE0, 6 runs (121 atoms): 383 to 697 s each on 16 vCPUs (AMD EPYC, Intel Xeon).", "melt and quench of the insulator on the channel with PET-MAD, 10 runs (254 atoms): 945 to 2,934 s each on 16 vCPUs (AMD EPYC, Intel Xeon).", "r²SCAN relaxation of the stack in our DFT code, 10 runs (254 atoms): 302 to 843 s each on 16 vCPUs (Intel Xeon)."]}